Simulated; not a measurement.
{"formula": "Y8Au3Te4Se", "space_group": "R-3m", "property": "relaxed structure and formation energy", "method": {"name": "r²SCAN+rVV10", "program": "our DFT code"}, "notes": ["A learned potential took the relaxation's first steps, and DFT finished it. No distortion of lower symmetry was looked for, except any that an order of spins or orbitals brings, so the crystal may be unstable against one.", "The values with spin–orbit coupling rest on a further run, with no atom moved. All the others leave it out. In our tests on six compounds, our DFT code and VASP differed by 0.01 eV per atom on average in the coupling's effect on the formation energy.", "The hull is built from a list of measured and predicted phases of these elements, in the same method. Most of those were relaxed by a learned potential and then loosely by DFT, which in a few left the potential's cell as it was.", "In our tests the cohesive energies of 22 transition metals missed by 0.4 eV per atom on average, and a compound carries its elements' errors in proportion.", "The states at the Fermi level are averaged over about 0.1 eV.", "A label such as Y1 counts that element's sites, in the structure's order.", "The formation energy is relative to hcp Y (ferromagnetic in r²SCAN+rVV10, unlike the real metal; the moments lower that metal by about 40 meV per Y atom), fcc Au, trigonal Te and trigonal Se.", "Our list of phases has no other structure of this formula, so none was compared."], "values": {"formation_energy_eV_per_atom": -1.365, "energy_above_hull_meV_per_atom": 55, "cohesive_energy_eV_per_atom": 5.05, "band_gap_eV": 0.0, "states_at_fermi_level_per_eV_per_atom": 0.68, "unenhanced_sommerfeld_coefficient_mJ_per_K2_per_mol_of_atoms": 1.6, "density_g_per_cm3": 7.2, "volume_Å3_per_atom": 27.25, "magnetic_order": "none", "formation_energy_with_spin_orbit_eV_per_atom": -1.386, "band_gap_with_spin_orbit_eV": 0.0, "states_at_fermi_level_with_spin_orbit_per_eV_per_atom": 0.64, "dimensions_of_bonding": 3, "is_polar": false, "nearest_neighbours_Å": {"Y–Au": 2.91, "Y–Se": 2.94, "Y–Te": 3.09}, "neighbours": {"Y1": "3 Au at 2.91 Å and 3 Te at 3.12 Å", "Y2": "2 Au at 2.91 Å, 1 Se at 2.94 Å and 3 Te (1 at 3.09 and 2 at 3.12 Å)", "Au": "6 Y at 2.91 Å [octahedron]", "Te1": "6 Y at 3.09 Å [TeY₆ octahedron, angles 84 to 96°]", "Te2": "6 Y at 3.12 Å [TeY₆ octahedron, angles 84 to 96°]", "Se": "6 Y at 2.94 Å [SeY₆ octahedron]"}, "lowest_mixture_of_other_formulas": [{"formula": "Y6AuTe5", "space_group": "C2/m", "share_of_atoms": 0.45, "formation_energy_eV_per_atom": -1.502, "structure_is_from": "Alexandria"}, {"formula": "YAu", "space_group": "Cmcm", "share_of_atoms": 0.3, "formation_energy_eV_per_atom": -0.939, "structure_is_from": "the Materials Project"}, {"formula": "Y2TeSe", "space_group": "P6_3/mmc", "share_of_atoms": 0.25, "formation_energy_eV_per_atom": -1.85, "structure_is_by_analogy": true}], "energy_above_that_mixture_meV_per_atom": 55}, "structure": {"cell": {"a": 8.358, "c": 21.624}, "sites": [["Y", "6c", 0, 0, 0.2415], ["Y", "18h", 0.1649, 0.8351, 0.0908], ["Au", "9d", 0.5, 0, 0.5], ["Te", "3a", 0, 0, 0], ["Te", "9e", 0.5, 0, 0], ["Se", "3b", 0, 0, 0.5]], "relaxed_in": "r²SCAN+rVV10", "before_relaxation": {"source": "a calculated one from the Alexandria database", "space_group": "R-3m", "cell": {"a": 8.438, "c": 21.66}, "sites": [["Y", "6c", 0, 0, 0.2419], ["Y", "18h", 0.1658, 0.8342, 0.0901], ["Au", "9d", 0.5, 0, 0.5], ["Te", "3a", 0, 0, 0], ["Te", "9e", 0.5, 0, 0], ["Se", "3b", 0, 0, 0.5]]}}, "notes_on_the_results": {"notes": ["Through its 3 Te, Y1 shares edges with 3 Y, and corners with 9 Y (Y–Te–Y 84 to 180°). Through its 3 Te and 1 Se, Y2 shares edges with 5 Y, and corners with 10 Y (Y–Se/Te–Y 84 to 180°). That count leaves out Au.", "No lower state came from starting with parallel or opposed spins."], "on_the_method": {"known_error": "On compounds with a large volume per atom in our tests, it missed measured formation enthalpies by 0.06 eV per atom and volumes by 1.7% on average. Its competing phases and elements may have used any of our builds. Put on one zero, their energies agreed within 0.13 meV per atom in nine of ten, but about one magnetic run in fifty ended in another state."}}, "run_times": {"relaxation_and_ground_state": ["The learned potential PET-MAD, first guess at the structure, which DFT may not use (16 atoms): 17 s on 4 vCPUs (AMD EPYC).", "Our DFT code, r²SCAN+rVV10 single point, 3 runs (16 atoms): from 27 s (98 k-points, light settings) to 57 s (3×3×3 k-mesh, spin-polarised) on 4 vCPUs (Intel Xeon), summing to 1.9 min.", "Our DFT code, r²SCAN+rVV10 single point, 9 runs: from 7 s to 40 s (both of those: 16 atoms, 108 k-points, spin-polarised, light settings) on 16 vCPUs, summing to 2.7 min.", "Our DFT code, r²SCAN+rVV10 relaxation (16 atoms, 108 k-points, 5 steps): 12 s on 16 vCPUs (AMD EPYC).", "Our DFT code, r²SCAN+rVV10 single point with band energies (16 atoms, 5×5×5 k-mesh, bands at 65 k-points): 30 s on 16 vCPUs (Intel Xeon).", "Our DFT code, r²SCAN+rVV10 single point with density of states (16 atoms, 50 k-points, 400-point k-mesh for the density of states): 13 s on 16 vCPUs (Intel Xeon).", "Our DFT code, r²SCAN+rVV10+SOC single point with density of states (16 atoms, 50 k-points, 400-point k-mesh for the density of states): 35 s on 16 vCPUs (AMD EPYC).", "Together these used 76 vCPU-minutes."]}}